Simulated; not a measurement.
{"material": "monolayer WS₂ on Fe(100)", "family": "contacts to monolayer semiconductors", "design": {"channel": "WS2", "contact": "Fe", "face": "(100)"}, "system": "monolayer WS₂ on Fe(100)", "channel": "WS₂", "contact": "Fe", "contact_structure": "bcc", "contact_face": "(100)", "method": "One unstrained sheet on a slab of the contact, relaxed in r²SCAN+rVV10 by our DFT code, with 0.1 eV of Gaussian smearing, from a structure that the learned potential PET-MAD had chosen and relaxed. The free sheet's HSE06 band edges, with spin–orbit shifts from r²SCAN in VASP, are placed by the electrostatic potential at the sheet's innermost atoms. The values are the cells' weighted mean.", "check_against_measurements": {"summary": "Against published spectra of 18 monolayers on clean conductors (such as those of Bruix et al.), hole barriers were 0.20 eV off (root mean square, and 0.64 at worst), and the change from one channel to another 0.13 eV off, while three monolayer transistors' electron barriers (Xing et al. and Liu et al.) were 0.16 to 0.63 eV under the calculated ones. The change from one contact to another is much less sure: in those spectra it was 0.23 eV off, no better than predicting no change (0.20), and in devices, mostly of thicker flakes that were calculated as one sheet, it was 0.34 eV off against 0.42, a gain that rests on one laboratory's series, with only 5 of 14 large calculated changes measured at half their size or more. One more measured contact gave no result, as its relaxation didn't settle. A later comparison, with one spectrum each of MoSSe, WSSe, PtTe₂, phosphorene, arsenene and PbI₂ (such as that of Sakano et al.), was worse: their hole barriers were 0.38 eV off (0.73 for phosphorene), and a change of channel 0.41 eV, against 0.73 for predicting none. Beyond those, only the dichalcogenides of Mo and W, PtSe₂, InSe and GaSe were compared. The other properties, the metallic compounds and most of the other contacts weren't.", "properties": {"electron barrier": {"bar": "missed, with an error of 0.23 eV in a change of contact in spectra, against 0.20 for predicting no change, though it met the bar in devices and, over all the spectra, for a change of channel", "least_change_taken_as_resolved": "0.45 eV"}, "hole barrier": {"bar": "missed, with an error of 0.23 eV in a change of contact in spectra, against 0.20 for predicting no change, though it met the bar in devices and, over all the spectra, for a change of channel", "least_change_taken_as_resolved": "0.45 eV"}}, "failed": {"a barrier's change between two contacts, against spectra": "an error in a change of 0.23 eV, against a bar of 0.40 and 0.20 for predicting no change, though it beat that against devices"}}, "limits": "This is an ideal, clean and static contact to an undoped sheet, unlike a metal that is evaporated straight onto one. The free sheet's edges are moved rigidly, which leaves out the contact's screening of the gap and the mixing of their states. Barriers read from transistors can be far lower. Only Fe, Co and Ni have spin, and no charge density wave is looked for. The sheet can shift one thin slab's work function by up to about 0.3 eV.", "caution": "Some of these results are doubtful; see the notes after them.", "definitions": "The electron barrier is the sheet's conduction edge less the Fermi level, and the hole barrier the Fermi level less its valence edge. The spacing is between the two facing planes of atoms. The work of separation parts the two without letting either relax.", "free_sheet": {"lattice_A": [3.17, 3.17], "ionisation_energy_eV": 5.89, "electron_affinity_eV": 3.823}, "values": {"electron_barrier_eV": 0.5, "hole_barrier_eV": 1.566, "work_function_of_slab_underside_eV": 3.841, "vacuum_level_change_on_adding_sheet_eV": 0.517, "rigid_work_of_separation_J_per_m2": 1.013, "spacing_between_outer_planes_A": 2.298}, "cells": [{"contact_thickness": "6 planes", "contact_strains": [0.0168, -0.0216], "area_A2": 121.8, "weight": 0.5, "values": {"electron_barrier_eV": 0.514, "hole_barrier_eV": 1.552, "work_function_of_slab_underside_eV": 3.885, "vacuum_level_change_on_adding_sheet_eV": 0.491, "rigid_work_of_separation_J_per_m2": 0.982, "spacing_between_outer_planes_A": 2.31}, "largest_force_eV_per_A": 0.036, "structure_from_learned_potential": {"cell_A": [[-1.585, 8.235, 0.0], [-14.263, -2.745, 0.0], [0.0, 0.0, 25.324]], "symbols": ["W", "S", "S", "W", "S", "S", "W", "S", "S", "W", "S", "S", "W", "S", "S", "W", "S", "S", "W", "S", "S", "W", "S", "S", "W", "S", "S", "W", "S", "S", "W", "S", "S", "W", "S", "S", "W", "S", "S", "W", "S", "S", "Fe", "Fe", "Fe", "Fe", "Fe", "Fe", "Fe", "Fe", "Fe", "Fe", "Fe", "Fe", "Fe", "Fe", "Fe", "Fe", "Fe", "Fe", "Fe", "Fe", "Fe", "Fe", "Fe", "Fe", "Fe", "Fe", "Fe", "Fe", "Fe", "Fe", "Fe", "Fe", "Fe", "Fe", "Fe", "Fe", "Fe", "Fe", "Fe", "Fe", "Fe", "Fe", "Fe", "Fe", "Fe", "Fe", "Fe", "Fe", "Fe", "Fe", "Fe", "Fe", "Fe", "Fe", "Fe", "Fe", "Fe", "Fe", "Fe", "Fe", "Fe", "Fe", "Fe", "Fe", "Fe", "Fe", "Fe", "Fe", "Fe", "Fe", "Fe", "Fe", "Fe", "Fe", "Fe", "Fe", "Fe", "Fe", "Fe", "Fe", "Fe", "Fe", "Fe", "Fe", "Fe", "Fe", "Fe", "Fe", "Fe", "Fe"], "positions_A": [[-12.656, 0.296, 16.653], [-12.634, 2.121, 18.218], [-12.6, 2.16, 15.048], [-14.204, 3.053, 16.657], [-14.214, 4.893, 18.177], [-14.299, 4.86, 14.998], [-9.49, 0.223, 16.68], [-9.499, 2.051, 18.26], [-9.404, 2.064, 15.12], [-11.038, 2.992, 16.664], [-11.086, 4.834, 18.188], [-10.948, 4.792, 14.965], [-12.644, 5.764, 16.608], [-12.672, 7.557, 18.19], [-12.667, 7.667, 14.987], [-6.32, 0.216, 16.745], [-6.308, 2.048, 18.324], [-6.293, 2.047, 15.205], [-7.871, 2.966, 16.75], [-7.888, 4.816, 18.291], [-7.802, 4.76, 15.146], [-9.45, 5.715, 16.69], [-9.511, 7.528, 18.264], [-9.494, 7.529, 15.117], [-3.147, 0.274, 16.727], [-3.11, 2.105, 18.3], [-3.161, 2.124, 15.197], [-4.72, 3.005, 16.775], [-4.68, 4.855, 18.318], [-4.673, 4.808, 15.18], [-6.268, 5.731, 16.753], [-6.3, 7.571, 18.301], [-6.334, 7.53, 15.16], [0.014, 0.328, 16.654], [0.055, 2.134, 18.237], [-0.004, 2.175, 15.109], [-1.55, 3.062, 16.714], [-1.511, 4.903, 18.261], [-1.561, 4.909, 15.136], [-3.122, 5.806, 16.726], [-3.111, 7.641, 18.26], [-3.186, 7.613, 15.078], [-12.319, 3.141, 13.043], [-9.68, 4.11, 13.056], [-6.919, 4.443, 13.018], [-3.922, 4.678, 13.073], [-1.314, 5.569, 13.054], [-11.878, 0.672, 13.077], [-9.107, 0.956, 13.117], [-6.491, 1.736, 13.05], [-3.367, 2.225, 13.055], [-0.078, 2.504, 12.993], [-11.063, -2.482, 13.828], [-8.578, -1.61, 13.107], [-5.402, -1.006, 13.058], [-2.857, -0.338, 13.064], [-0.136, -0.144, 13.05], [-11.498, 5.051, 11.92], [-8.431, 5.756, 11.905], [-5.384, 6.053, 11.962], [-3.025, 6.502, 11.938], [-13.985, 4.452, 12.048], [-10.548, 2.255, 11.911], [-8.203, 2.737, 11.961], [-5.124, 3.145, 11.9], [-1.989, 3.671, 11.986], [-13.808, 1.743, 11.965], [-10.385, -0.793, 12.024], [-7.32, -0.148, 11.897], [-4.649, 0.795, 11.9], [-1.661, 1.275, 11.894], [-12.729, -1.407, 12.149], [-8.558, -1.647, 10.612], [-5.705, -1.098, 10.612], [-2.853, -0.549, 10.612], [0.0, 0.0, 10.612], [-11.41, -2.196, 10.612], [-9.614, 3.843, 10.612], [-6.762, 4.392, 10.612], [-3.909, 4.941, 10.612], [-1.056, 5.49, 10.612], [-12.467, 3.294, 10.612], [-9.086, 1.098, 10.612], [-6.233, 1.647, 10.612], [-3.381, 2.196, 10.612], [-0.528, 2.745, 10.612], [-11.939, 0.549, 10.612], [-7.396, 0.0, 9.358], [-4.543, 0.549, 9.358], [-1.69, 1.098, 9.358], [-13.101, -1.098, 9.358], [-10.248, -0.549, 9.358], [-8.452, 5.49, 9.358], [-5.6, 6.039, 9.358], [-2.747, 6.588, 9.358], [-14.157, 4.392, 9.358], [-11.305, 4.941, 9.358], [-7.924, 2.745, 9.358], [-5.071, 3.294, 9.358], [-2.219, 3.843, 9.358], [-13.629, 1.647, 9.358], [-10.776, 2.196, 9.358], [-6.233, 1.647, 8.05], [-3.381, 2.196, 8.05], [-0.528, 2.745, 8.05], [-11.939, 0.549, 8.05], [-9.086, 1.098, 8.05], [-5.705, -1.098, 8.05], [-2.853, -0.549, 8.05], [0.0, 0.0, 8.05], [-11.41, -2.196, 8.05], [-8.558, -1.647, 8.05], [-6.762, 4.392, 8.05], [-3.909, 4.941, 8.05], [-1.056, 5.49, 8.05], [-12.467, 3.294, 8.05], [-9.614, 3.843, 8.05], [-5.071, 3.294, 7.0], [-2.219, 3.843, 7.0], [-13.629, 1.647, 7.0], [-10.776, 2.196, 7.0], [-7.924, 2.745, 7.0], [-4.543, 0.549, 7.0], [-1.69, 1.098, 7.0], [-13.101, -1.098, 7.0], [-10.248, -0.549, 7.0], [-7.396, 0.0, 7.0], [-5.6, 6.039, 7.0], [-2.747, 6.588, 7.0], [-14.157, 4.392, 7.0], [-11.305, 4.941, 7.0], [-8.452, 5.49, 7.0]]}, "structure_after_dft": {"cell_A": [[-1.585, 8.235, 0.0], [-14.263, -2.745, 0.0], [0.0, 0.0, 25.324]], "symbols": ["W", "S", "S", "W", "S", "S", "W", "S", "S", "W", "S", "S", "W", "S", "S", "W", "S", "S", "W", "S", "S", "W", "S", "S", "W", "S", "S", "W", "S", "S", "W", "S", "S", "W", "S", "S", "W", "S", "S", "W", "S", "S", "Fe", "Fe", "Fe", "Fe", "Fe", "Fe", "Fe", "Fe", "Fe", "Fe", "Fe", "Fe", "Fe", "Fe", "Fe", "Fe", "Fe", "Fe", "Fe", "Fe", "Fe", "Fe", "Fe", "Fe", "Fe", "Fe", "Fe", "Fe", "Fe", "Fe", "Fe", "Fe", "Fe", "Fe", "Fe", "Fe", "Fe", "Fe", "Fe", "Fe", "Fe", "Fe", "Fe", "Fe", "Fe", "Fe", "Fe", "Fe", "Fe", "Fe", "Fe", "Fe", "Fe", "Fe", "Fe", "Fe", "Fe", "Fe", "Fe", "Fe", "Fe", "Fe", "Fe", "Fe", "Fe", "Fe", "Fe", "Fe", "Fe", "Fe", "Fe", "Fe", "Fe", "Fe", "Fe", "Fe", "Fe", "Fe", "Fe", "Fe", "Fe", "Fe", "Fe", "Fe", "Fe", "Fe", "Fe", "Fe", "Fe", "Fe"], "positions_A": [[-12.703, 0.334, 17.23], [-12.689, 2.151, 18.803], [-12.661, 2.194, 15.637], [-14.264, 3.087, 17.238], [-14.282, 4.917, 18.79], [-14.295, 4.915, 15.626], [-9.526, 0.281, 17.257], [-9.52, 2.106, 18.827], [-9.482, 2.113, 15.664], [-11.084, 3.044, 17.256], [-11.119, 4.878, 18.812], [-11.057, 4.861, 15.663], [-12.694, 5.807, 17.228], [-12.715, 7.623, 18.796], [-12.71, 7.658, 15.634], [-6.367, 0.267, 17.274], [-6.338, 2.1, 18.84], [-6.344, 2.101, 15.687], [-7.915, 3.014, 17.282], [-7.917, 4.853, 18.84], [-7.888, 4.824, 15.682], [-9.5, 5.763, 17.274], [-9.536, 7.593, 18.832], [-9.535, 7.568, 15.67], [-3.202, 0.303, 17.254], [-3.167, 2.132, 18.821], [-3.206, 2.149, 15.674], [-4.761, 3.042, 17.278], [-4.736, 4.879, 18.836], [-4.739, 4.865, 15.681], [-6.329, 5.772, 17.277], [-6.349, 7.61, 18.83], [-6.388, 7.58, 15.674], [-0.032, 0.336, 17.228], [-0.013, 2.155, 18.795], [-0.05, 2.187, 15.647], [-1.605, 3.082, 17.25], [-1.572, 4.91, 18.814], [-1.582, 4.924, 15.656], [-3.166, 5.813, 17.261], [-3.178, 7.65, 18.807], [-3.226, 7.622, 15.643], [-12.502, 3.161, 13.309], [-9.701, 3.918, 13.329], [-6.847, 4.495, 13.364], [-3.997, 4.936, 13.347], [-1.138, 5.369, 13.314], [-11.882, 0.425, 13.385], [-9.116, 1.222, 13.354], [-6.236, 1.774, 13.338], [-3.384, 2.212, 13.333], [-0.514, 2.626, 13.351], [-11.408, -2.27, 13.363], [-8.489, -1.515, 13.334], [-5.597, -0.96, 13.346], [-2.744, -0.542, 13.376], [0.055, -0.121, 13.401], [-11.325, 4.954, 11.929], [-8.458, 5.534, 11.927], [-5.596, 6.059, 11.928], [-2.743, 6.561, 11.917], [-14.163, 4.35, 11.927], [-10.789, 2.19, 11.92], [-7.936, 2.776, 11.924], [-5.089, 3.309, 11.911], [-2.242, 3.807, 11.914], [-13.65, 1.592, 11.926], [-10.225, -0.55, 11.929], [-7.369, 0.054, 11.931], [-4.521, 0.584, 11.92], [-1.674, 1.086, 11.922], [-13.083, -1.129, 11.934], [-8.558, -1.647, 10.479], [-5.705, -1.098, 10.479], [-2.853, -0.549, 10.479], [0.0, 0.0, 10.479], [-11.41, -2.196, 10.479], [-9.614, 3.843, 10.479], [-6.762, 4.392, 10.479], [-3.909, 4.941, 10.479], [-1.056, 5.49, 10.479], [-12.467, 3.294, 10.479], [-9.086, 1.098, 10.479], [-6.233, 1.647, 10.479], [-3.381, 2.196, 10.479], [-0.528, 2.745, 10.479], [-11.939, 0.549, 10.479], [-7.396, 0.0, 9.038], [-4.543, 0.549, 9.038], [-1.69, 1.098, 9.038], [-13.101, -1.098, 9.038], [-10.248, -0.549, 9.038], [-8.452, 5.49, 9.038], [-5.6, 6.039, 9.038], [-2.747, 6.588, 9.038], [-14.157, 4.392, 9.038], [-11.305, 4.941, 9.038], [-7.924, 2.745, 9.038], [-5.071, 3.294, 9.038], [-2.219, 3.843, 9.038], [-13.629, 1.647, 9.038], [-10.776, 2.196, 9.038], [-6.233, 1.647, 7.582], [-3.381, 2.196, 7.582], [-0.528, 2.745, 7.582], [-11.939, 0.549, 7.582], [-9.086, 1.098, 7.582], [-5.705, -1.098, 7.582], [-2.853, -0.549, 7.582], [0.0, 0.0, 7.582], [-11.41, -2.196, 7.582], [-8.558, -1.647, 7.582], [-6.762, 4.392, 7.582], [-3.909, 4.941, 7.582], [-1.056, 5.49, 7.582], [-12.467, 3.294, 7.582], [-9.614, 3.843, 7.582], [-5.071, 3.294, 6.21], [-2.219, 3.843, 6.21], [-13.629, 1.647, 6.21], [-10.776, 2.196, 6.21], [-7.924, 2.745, 6.21], [-4.543, 0.549, 6.21], [-1.69, 1.098, 6.21], [-13.101, -1.098, 6.21], [-10.248, -0.549, 6.21], [-7.396, 0.0, 6.21], [-5.6, 6.039, 6.21], [-2.747, 6.588, 6.21], [-14.157, 4.392, 6.21], [-11.305, 4.941, 6.21], [-8.452, 5.49, 6.21]]}}, {"contact_thickness": "7 planes", "contact_strains": [0.0168, -0.0216], "area_A2": 121.8, "weight": 0.5, "values": {"electron_barrier_eV": 0.486, "hole_barrier_eV": 1.58, "work_function_of_slab_underside_eV": 3.797, "vacuum_level_change_on_adding_sheet_eV": 0.542, "rigid_work_of_separation_J_per_m2": 1.045, "spacing_between_outer_planes_A": 2.285}, "largest_force_eV_per_A": 0.083, "structure_from_learned_potential": {"cell_A": [[-1.585, 8.235, 0.0], [-14.263, -2.745, 0.0], [0.0, 0.0, 26.588]], "symbols": ["W", "S", "S", "W", "S", "S", "W", "S", "S", "W", "S", "S", "W", "S", "S", "W", "S", "S", "W", "S", "S", "W", "S", "S", "W", "S", "S", "W", "S", "S", "W", "S", "S", "W", "S", "S", "W", "S", "S", "W", "S", "S", "Fe", "Fe", "Fe", "Fe", "Fe", "Fe", "Fe", "Fe", "Fe", "Fe", "Fe", "Fe", "Fe", "Fe", "Fe", "Fe", "Fe", "Fe", "Fe", "Fe", "Fe", "Fe", "Fe", "Fe", "Fe", "Fe", "Fe", "Fe", "Fe", "Fe", "Fe", "Fe", "Fe", "Fe", "Fe", "Fe", "Fe", "Fe", "Fe", "Fe", "Fe", "Fe", "Fe", "Fe", "Fe", "Fe", "Fe", "Fe", "Fe", "Fe", "Fe", "Fe", "Fe", "Fe", "Fe", "Fe", "Fe", "Fe", "Fe", "Fe", "Fe", "Fe", "Fe", "Fe", "Fe", "Fe", "Fe", "Fe", "Fe", "Fe", "Fe", "Fe", "Fe", "Fe", "Fe", "Fe", "Fe", "Fe", "Fe", "Fe", "Fe", "Fe", "Fe", "Fe", "Fe", "Fe", "Fe", "Fe", "Fe", "Fe", "Fe", "Fe", "Fe", "Fe", "Fe", "Fe", "Fe", "Fe", "Fe", "Fe", "Fe", "Fe", "Fe", "Fe", "Fe"], "positions_A": [[-23.707, 2.97, 17.95], [-23.771, 4.783, 19.524], [-23.749, 4.785, 16.378], [-25.332, 5.713, 17.939], [-25.342, 7.541, 19.519], [-25.246, 7.557, 16.381], [-20.525, 2.986, 18.017], [-20.557, 4.827, 19.565], [-20.59, 4.784, 16.423], [-22.161, 5.706, 18.009], [-22.151, 7.538, 19.588], [-22.133, 7.537, 16.469], [-23.713, 8.456, 18.013], [-23.732, 10.307, 19.553], [-23.642, 10.25, 16.409], [-17.379, 3.062, 17.989], [-17.367, 4.897, 19.522], [-17.444, 4.866, 16.337], [-18.989, 5.765, 17.991], [-18.952, 7.594, 19.564], [-19.004, 7.614, 16.461], [-20.562, 8.495, 18.04], [-20.522, 10.346, 19.582], [-20.515, 10.298, 16.445], [-14.199, 3.055, 17.914], [-14.208, 4.894, 19.434], [-14.296, 4.86, 16.251], [-15.827, 5.819, 17.914], [-15.786, 7.624, 19.497], [-15.849, 7.666, 16.369], [-17.392, 8.553, 17.976], [-17.35, 10.396, 19.522], [-17.404, 10.398, 16.398], [-11.032, 2.992, 17.922], [-11.083, 4.835, 19.445], [-10.942, 4.793, 16.223], [-12.639, 5.764, 17.864], [-12.667, 7.557, 19.447], [-12.661, 7.668, 16.243], [-14.236, 8.532, 17.912], [-14.214, 10.356, 19.475], [-14.178, 10.395, 16.305], [-12.317, 3.146, 14.304], [-9.683, 4.101, 14.324], [-6.918, 4.446, 14.286], [-3.928, 4.684, 14.337], [-1.315, 5.55, 14.314], [-11.875, 0.675, 14.354], [-9.106, 0.963, 14.385], [-6.48, 1.733, 14.315], [-3.369, 2.221, 14.318], [-0.08, 2.503, 14.255], [-11.058, -2.48, 15.082], [-8.573, -1.61, 14.376], [-5.411, -1.003, 14.324], [-2.853, -0.346, 14.338], [-0.138, -0.152, 14.337], [-11.488, 5.052, 13.173], [-8.433, 5.747, 13.156], [-5.39, 6.056, 13.214], [-3.013, 6.507, 13.188], [-13.994, 4.448, 13.305], [-10.555, 2.25, 13.161], [-8.192, 2.736, 13.213], [-5.121, 3.149, 13.15], [-2.001, 3.666, 13.24], [-13.792, 1.741, 13.205], [-10.381, -0.786, 13.283], [-7.326, -0.144, 13.149], [-4.64, 0.784, 13.148], [-1.661, 1.263, 13.146], [-12.734, -1.405, 13.417], [-8.558, -1.647, 11.871], [-5.705, -1.098, 11.871], [-2.853, -0.549, 11.871], [0.0, 0.0, 11.871], [-11.41, -2.196, 11.871], [-9.614, 3.843, 11.871], [-6.762, 4.392, 11.871], [-3.909, 4.941, 11.871], [-1.056, 5.49, 11.871], [-12.467, 3.294, 11.871], [-9.086, 1.098, 11.871], [-6.233, 1.647, 11.871], [-3.381, 2.196, 11.871], [-0.528, 2.745, 11.871], [-11.939, 0.549, 11.871], [-7.396, 0.0, 10.62], [-4.543, 0.549, 10.62], [-1.69, 1.098, 10.62], [-13.101, -1.098, 10.62], [-10.248, -0.549, 10.62], [-8.452, 5.49, 10.62], [-5.6, 6.039, 10.62], [-2.747, 6.588, 10.62], [-14.157, 4.392, 10.62], [-11.305, 4.941, 10.62], [-7.924, 2.745, 10.62], [-5.071, 3.294, 10.62], [-2.219, 3.843, 10.62], [-13.629, 1.647, 10.62], [-10.776, 2.196, 10.62], [-6.233, 1.647, 9.367], [-3.381, 2.196, 9.367], [-0.528, 2.745, 9.367], [-11.939, 0.549, 9.367], [-9.086, 1.098, 9.367], [-5.705, -1.098, 9.367], [-2.853, -0.549, 9.367], [0.0, 0.0, 9.367], [-11.41, -2.196, 9.367], [-8.558, -1.647, 9.367], [-6.762, 4.392, 9.367], [-3.909, 4.941, 9.367], [-1.056, 5.49, 9.367], [-12.467, 3.294, 9.367], [-9.614, 3.843, 9.367], [-5.071, 3.294, 8.074], [-2.219, 3.843, 8.074], [-13.629, 1.647, 8.074], [-10.776, 2.196, 8.074], [-7.924, 2.745, 8.074], [-4.543, 0.549, 8.074], [-1.69, 1.098, 8.074], [-13.101, -1.098, 8.074], [-10.248, -0.549, 8.074], [-7.396, 0.0, 8.074], [-5.6, 6.039, 8.074], [-2.747, 6.588, 8.074], [-14.157, 4.392, 8.074], [-11.305, 4.941, 8.074], [-8.452, 5.49, 8.074], [-3.909, 4.941, 7.0], [-1.056, 5.49, 7.0], [-12.467, 3.294, 7.0], [-9.614, 3.843, 7.0], [-6.762, 4.392, 7.0], [-3.381, 2.196, 7.0], [-0.528, 2.745, 7.0], [-11.939, 0.549, 7.0], [-9.086, 1.098, 7.0], [-6.233, 1.647, 7.0], [-4.437, 7.686, 7.0], [-1.585, 8.235, 7.0], [-12.995, 6.039, 7.0], [-10.142, 6.588, 7.0], [-7.29, 7.137, 7.0]]}, "structure_after_dft": {"cell_A": [[-1.585, 8.235, 0.0], [-14.263, -2.745, 0.0], [0.0, 0.0, 26.588]], "symbols": ["W", "S", "S", "W", "S", "S", "W", "S", "S", "W", "S", "S", "W", "S", "S", "W", "S", "S", "W", "S", "S", "W", "S", "S", "W", "S", "S", "W", "S", "S", "W", "S", "S", "W", "S", "S", "W", "S", "S", "W", "S", "S", "Fe", "Fe", "Fe", "Fe", "Fe", "Fe", "Fe", "Fe", "Fe", "Fe", "Fe", "Fe", "Fe", "Fe", "Fe", "Fe", "Fe", "Fe", "Fe", "Fe", "Fe", "Fe", "Fe", "Fe", "Fe", "Fe", "Fe", "Fe", "Fe", "Fe", "Fe", "Fe", "Fe", "Fe", "Fe", "Fe", "Fe", "Fe", "Fe", "Fe", "Fe", "Fe", "Fe", "Fe", "Fe", "Fe", "Fe", "Fe", "Fe", "Fe", "Fe", "Fe", "Fe", "Fe", "Fe", "Fe", "Fe", "Fe", "Fe", "Fe", "Fe", "Fe", "Fe", "Fe", "Fe", "Fe", "Fe", "Fe", "Fe", "Fe", "Fe", "Fe", "Fe", "Fe", "Fe", "Fe", "Fe", "Fe", "Fe", "Fe", "Fe", "Fe", "Fe", "Fe", "Fe", "Fe", "Fe", "Fe", "Fe", "Fe", "Fe", "Fe", "Fe", "Fe", "Fe", "Fe", "Fe", "Fe", "Fe", "Fe", "Fe", "Fe", "Fe", "Fe", "Fe"], "positions_A": [[-23.738, 3.02, 18.606], [-23.779, 4.849, 20.165], [-23.773, 4.824, 17.003], [-25.352, 5.773, 18.588], [-25.35, 7.596, 20.159], [-25.304, 7.606, 16.997], [-20.568, 3.029, 18.617], [-20.588, 4.868, 20.169], [-20.63, 4.834, 17.012], [-22.192, 5.758, 18.611], [-22.165, 7.59, 20.179], [-22.169, 7.592, 17.027], [-23.741, 8.505, 18.619], [-23.744, 10.345, 20.177], [-23.707, 10.315, 17.02], [-17.404, 3.07, 18.597], [-17.414, 4.909, 20.141], [-17.468, 4.876, 16.975], [-19.026, 5.793, 18.59], [-18.99, 7.622, 20.157], [-19.036, 7.639, 17.013], [-20.587, 8.532, 18.618], [-20.559, 10.37, 20.176], [-20.564, 10.357, 17.021], [-14.24, 3.089, 18.566], [-14.255, 4.92, 20.115], [-14.272, 4.916, 16.95], [-15.856, 5.826, 18.555], [-15.835, 7.645, 20.124], [-15.879, 7.679, 16.978], [-17.43, 8.574, 18.583], [-17.393, 10.402, 20.147], [-17.41, 10.417, 16.99], [-11.061, 3.046, 18.585], [-11.098, 4.881, 20.138], [-11.026, 4.863, 16.986], [-12.67, 5.809, 18.549], [-12.694, 7.622, 20.122], [-12.686, 7.664, 16.958], [-14.265, 8.57, 18.556], [-14.25, 10.387, 20.13], [-14.224, 10.434, 16.964], [-12.492, 3.147, 14.657], [-9.705, 3.93, 14.683], [-6.852, 4.502, 14.724], [-4.021, 4.931, 14.705], [-1.15, 5.356, 14.666], [-11.86, 0.402, 14.748], [-9.118, 1.241, 14.708], [-6.226, 1.786, 14.695], [-3.389, 2.214, 14.692], [-0.523, 2.618, 14.704], [-11.413, -2.281, 14.728], [-8.476, -1.495, 14.696], [-5.583, -0.952, 14.707], [-2.754, -0.544, 14.738], [0.043, -0.13, 14.756], [-11.327, 4.957, 13.278], [-8.464, 5.54, 13.292], [-5.6, 6.059, 13.284], [-2.743, 6.559, 13.275], [-14.161, 4.345, 13.292], [-10.786, 2.19, 13.272], [-7.929, 2.782, 13.285], [-5.086, 3.311, 13.264], [-2.247, 3.807, 13.275], [-13.653, 1.589, 13.284], [-10.218, -0.554, 13.295], [-7.365, 0.058, 13.29], [-4.522, 0.587, 13.275], [-1.679, 1.081, 13.282], [-13.084, -1.131, 13.295], [-8.558, -1.647, 11.843], [-5.705, -1.098, 11.843], [-2.853, -0.549, 11.843], [0.0, 0.0, 11.843], [-11.41, -2.196, 11.843], [-9.614, 3.843, 11.843], [-6.762, 4.392, 11.843], [-3.909, 4.941, 11.843], [-1.056, 5.49, 11.843], [-12.467, 3.294, 11.843], [-9.086, 1.098, 11.843], [-6.233, 1.647, 11.843], [-3.381, 2.196, 11.843], [-0.528, 2.745, 11.843], [-11.939, 0.549, 11.843], [-7.396, 0.0, 10.406], [-4.543, 0.549, 10.406], [-1.69, 1.098, 10.406], [-13.101, -1.098, 10.406], [-10.248, -0.549, 10.406], [-8.452, 5.49, 10.406], [-5.6, 6.039, 10.406], [-2.747, 6.588, 10.406], [-14.157, 4.392, 10.406], [-11.305, 4.941, 10.406], [-7.924, 2.745, 10.406], [-5.071, 3.294, 10.406], [-2.219, 3.843, 10.406], [-13.629, 1.647, 10.406], [-10.776, 2.196, 10.406], [-6.233, 1.647, 8.977], [-3.381, 2.196, 8.977], [-0.528, 2.745, 8.977], [-11.939, 0.549, 8.977], [-9.086, 1.098, 8.977], [-5.705, -1.098, 8.977], [-2.853, -0.549, 8.977], [0.0, 0.0, 8.977], [-11.41, -2.196, 8.977], [-8.558, -1.647, 8.977], [-6.762, 4.392, 8.977], [-3.909, 4.941, 8.977], [-1.056, 5.49, 8.977], [-12.467, 3.294, 8.977], [-9.614, 3.843, 8.977], [-5.071, 3.294, 7.523], [-2.219, 3.843, 7.523], [-13.629, 1.647, 7.523], [-10.776, 2.196, 7.523], [-7.924, 2.745, 7.523], [-4.543, 0.549, 7.523], [-1.69, 1.098, 7.523], [-13.101, -1.098, 7.523], [-10.248, -0.549, 7.523], [-7.396, 0.0, 7.523], [-5.6, 6.039, 7.523], [-2.747, 6.588, 7.523], [-14.157, 4.392, 7.523], [-11.305, 4.941, 7.523], [-8.452, 5.49, 7.523], [-3.909, 4.941, 6.16], [-1.056, 5.49, 6.16], [-12.467, 3.294, 6.16], [-9.614, 3.843, 6.16], [-6.762, 4.392, 6.16], [-3.381, 2.196, 6.16], [-0.528, 2.745, 6.16], [-11.939, 0.549, 6.16], [-9.086, 1.098, 6.16], [-6.233, 1.647, 6.16], [-4.437, 7.686, 6.16], [-1.585, 8.235, 6.16], [-12.995, 6.039, 6.16], [-10.142, 6.588, 6.16], [-7.29, 7.137, 6.16]]}}], "notes_on_the_results": {"notes": ["the sheet is chemically bound, by over 1 J/m², so mixed states may lie in its gap, and the barriers only say where the free sheet's edges would lie"]}, "run_times": ["starting structure from the learned potential PET-MAD, 2 runs (132 to 147 atoms): 133 to 141 s each on 16 vCPUs (AMD EPYC).", "r²SCAN+rVV10 relaxation in our DFT code, 6 runs (132 to 147 atoms): 3,239 to 5,692 s each on 60 vCPUs (AMD EPYC).", "r²SCAN+rVV10 single point in our DFT code, 2 runs (132 to 147 atoms): 3,367 to 6,269 s each on 60 vCPUs (AMD EPYC).", "r²SCAN+rVV10 single points on the whole and its two parts in our DFT code, 2 runs (132 to 147 atoms): 1,265 to 1,828 s each on 60 vCPUs (AMD EPYC)."]}